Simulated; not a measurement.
{"formula": "La2Ir4SnSi3", "space_group": "P-4m2", "property": "relaxed structure and formation energy", "method": {"name": "r²SCAN", "program": "our DFT code", "known_error": "On alloys and other crystals with few anions or none in our tests, it missed measured formation enthalpies by 0.05 eV per atom and volumes by 1.5% on average. Its competing phases and elements may have used any of our builds. Put on one zero, their energies agreed within 0.13 meV per atom in nine of ten, but about one magnetic run in fifty ended in another state."}, "notes": ["A learned potential took the relaxation's first steps, and DFT finished it. No distortion of lower symmetry was looked for, except any that an order of spins or orbitals brings, so the crystal may be unstable against one.", "The values with spin–orbit coupling rest on a further run, with no atom moved. All the others leave it out. In our tests on six compounds, our DFT code and VASP differed by 0.01 eV per atom on average in the coupling's effect on the formation energy.", "The hull is built from a list of measured and predicted phases of these elements, in the same method. Most of those were relaxed by a learned potential and then loosely by DFT, which in a few left the potential's cell as it was.", "In our tests the cohesive energies of 22 transition metals missed by 0.4 eV per atom on average, and a compound carries its elements' errors in proportion.", "The states at the Fermi level are averaged over about 0.1 eV.", "A label such as Ir1 counts that element's sites, in the structure's order.", "The formation energy is relative to double hcp La, fcc Ir, grey Sn and diamond Si.", "Our list of phases has no other structure of this formula, so none was compared.", "r²SCAN puts grey tin, the reference for Sn, about 0.1 eV per atom too far below white tin, the metal (against the real difference in Mehl et al., arXiv:2010.07168). So a metal's formation energy can be about 0.1 eV too high for each Sn atom, as our fit to measured intermetallics also finds, with a wide scatter. That changes its energy above the hull only where elemental Sn is a competing phase."], "structure": {"cell": {"a": 4.25, "c": 10.271}, "sites": [["La", "2g", 0, 0.5, 0.2472], ["Ir", "1a", 0, 0, 0], ["Ir", "1b", 0.5, 0.5, 0], ["Ir", "2g", 0, 0.5, 0.6448], ["Sn", "1c", 0.5, 0.5, 0.5], ["Si", "1d", 0, 0, 0.5], ["Si", "2g", 0, 0.5, 0.8778]], "relaxed_in": "r²SCAN", "before_relaxation": {"source": "a calculated one from the Alexandria database", "space_group": "P-4m2", "cell": {"a": 4.269, "c": 10.313}, "sites": [["La", "2g", 0, 0.5, 0.2469], ["Ir", "1a", 0, 0, 0], ["Ir", "1b", 0.5, 0.5, 0], ["Ir", "2g", 0, 0.5, 0.6444], ["Sn", "1c", 0.5, 0.5, 0.5], ["Si", "1d", 0, 0, 0.5], ["Si", "2g", 0, 0.5, 0.877]]}}, "values": {"formation_energy_eV_per_atom": -0.971, "energy_above_hull_meV_per_atom": 58, "cohesive_energy_eV_per_atom": 6.33, "band_gap_eV": 0.0, "states_at_fermi_level_per_eV_per_atom": 0.42, "unenhanced_sommerfeld_coefficient_mJ_per_K2_per_mol_of_atoms": 0.99, "density_g_per_cm3": 11.19, "volume_Å3_per_atom": 18.55, "magnetic_order": "none", "formation_energy_with_spin_orbit_eV_per_atom": -0.959, "band_gap_with_spin_orbit_eV": 0.0, "states_at_fermi_level_with_spin_orbit_per_eV_per_atom": 0.41, "dimensions_of_bonding": 3, "is_polar": false, "nearest_neighbours_Å": {"Ir–Si": 2.39, "Ir–Sn": 2.59, "La–Ir": 3.2}, "neighbours": {"La": "8 Ir (4 at 3.20 and 4 at 3.31 Å), 6 Si (4 at 3.27 and 2 at 3.35 Å) and 2 Sn at 3.35 Å [1 more Si at 3.79 Å]", "Ir1 and Ir2": "4 Si at 2.47 Å, 4 Ir at 3.01 Å and 4 La at 3.31 Å", "Ir3": "3 Si (1 at 2.39 and 2 at 2.59 Å), 2 Sn at 2.59 Å and 4 La at 3.20 Å", "Sn": "4 Ir at 2.59 Å, 4 Si at 3.01 Å and 4 La at 3.35 Å [distorted cuboctahedron]", "Si1": "4 Ir at 2.59 Å, 4 Sn at 3.01 Å and 4 La at 3.35 Å [distorted cuboctahedron]", "Si2": "5 Ir (1 at 2.39 and 4 at 2.47 Å) and 4 La at 3.27 Å [1 more La at 3.79 Å]"}, "shortest_distances_of_other_pairs_Å": {"Si–Si": 3.92}, "lowest_mixture_of_other_formulas": [{"formula": "LaIr2Si2", "space_group": "I4/mmm", "share_of_atoms": 0.5, "formation_energy_eV_per_atom": -1.125, "structure_is_from": "the Materials Project"}, {"formula": "LaIr3Si2", "space_group": "Imma", "share_of_atoms": 0.3, "formation_energy_eV_per_atom": -1.035, "structure_is_by_analogy": true}, {"formula": "LaIrSn2", "space_group": "Cmcm", "share_of_atoms": 0.2, "formation_energy_eV_per_atom": -0.779, "structure_is_by_analogy": true}], "energy_above_that_mixture_meV_per_atom": 58}, "notes_on_the_results": {"notes": ["No lower state came from starting with parallel or opposed spins."]}, "run_times": {"relaxation_and_ground_state": ["The learned potential PET-MAD, first guess at the structure, which DFT may not use (10 atoms): 9 s on 4 vCPUs (AMD EPYC).", "Our DFT code, r²SCAN single point, 8 runs (10 atoms): from 12 s (196 k-points, light settings) to 38 s (196 k-points, spin-polarised, light settings) on 4 vCPUs (AMD EPYC), summing to 2.7 min.", "Our DFT code, r²SCAN single point, 4 runs (20 atoms, spin-polarised, light settings): from 16 s (98 k-points) to 26 s (108 k-points) on 16 vCPUs (AMD EPYC), summing to 85 s.", "Our DFT code, r²SCAN relaxation (10 atoms, 196 k-points, 5 steps): 35 s on 4 vCPUs (AMD EPYC).", "Our DFT code, r²SCAN relaxation (10 atoms, 486 k-points, 5 steps): 16 s on 16 vCPUs (AMD EPYC).", "Our DFT code, r²SCAN single point with band energies (10 atoms, 256 k-points, bands at 126 k-points): 13 s on 16 vCPUs (AMD EPYC).", "Our DFT code, r²SCAN single point with density of states (10 atoms, 147 k-points, 1,176-point k-mesh for the density of states): 20 s on 4 vCPUs (AMD EPYC).", "Our DFT code, r²SCAN+SOC single point with density of states (10 atoms, 147 k-points, 1,176-point k-mesh for the density of states): 33 s on 16 vCPUs (AMD EPYC).", "Together these used 54 vCPU-minutes."]}}